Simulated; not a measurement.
{"formula": "Ag2HgGeSe3S", "space_group": "Cm", "property": "second-order optical susceptibility", "method": {"name": "r²SCAN perturbation theory to third order, for the electrons at low frequency with the ions held, on the structure from r²SCAN+rVV10", "program": "The DFT code, with our own scripts for the figures over directions", "known_error": "The error of these figures isn't known, since our tests against measurement counted no such run."}, "notes": ["The response has local fields but no excitons, and keeps r²SCAN's own gap, which is about 0.3 eV on its k-mesh, though a mesh can miss the band edges.", "The values leave out spin–orbit coupling.", "The remaining notes are on the crystal's structure and ground state.", "r²SCAN+rVV10 puts Cu's and Ag's filled d levels too high, so such a compound's gap is typically 0.6 to 1.1 eV too narrow, and can close."], "caution": "The crystal's structure or ground state is in some doubt; see the notes after the results.", "values": {"powder_d_pm_per_V": null, "largest_d_with_pump_and_harmonic_polarised_alike_pm_per_V": null}, "structure": {"cell": {"a": 8.222, "b": 8.218, "c": 7.162, "beta": 124.41}, "sites": [["Ag", "4b", 0, 0.2248, 0], ["Hg", "2a", 0.5645, 0, 0.491], ["Ge", "2a", 1.0341, 0, 0.4804], ["Se", "2a", 0.6822, 0, 0.2178], ["Se", "4b", 0.1244, 0.2282, 0.7251], ["S", "2a", 0.1595, 0, 0.2761]], "relaxed_in": "r²SCAN+rVV10", "starting_structure": "a calculated one from the Open Quantum Materials Database"}, "ground_state": {"method": "r²SCAN+rVV10", "program": "dft", "energy_above_hull_meV_per_atom": 24, "magnetic_order": "none"}, "notes_on_the_results": {"notes": ["This run failed a check, so its figures are only in these notes, as calculated, and aren't given as values. In r²SCAN+rVV10 the gap is only 0.30 eV, just under our limit of 0.3 eV, below which a response of third order may be far off. In r²SCAN+rVV10 the least direct gap is only 0.30 eV, under our limit of 0.7 eV, below which a response of third order depends strongly on the gap, and may not be converged.", "d = χ⁽²⁾/2 in pm/V, with x along a, y along b and z normal to both: d₁₂ = +196, d₁₁ = −185, d₁₃ = −158, d₃₃ = −119, d₃₁ = −88.7, d₃₂ = +10.9, and symmetry gives the rest.", "Kurtz and Perry's root mean square over orientations, as for a powder, is 187 pm/V. With the pump and its harmonic polarised alike, d reaches 369 pm/V, at θ = 45° from z and φ = 0° from x.", "The electrons' refractive index at low frequency is 3.003 for light polarised at θ = 71° from z and φ = 180° from x; 3.086 at θ = 19° from z and φ = 0° from x; 3.303 along b (x lies along a, and z is normal to a and b). Miller's ratio, the powder's d over the cube of the mean susceptibility of 8.82, is 0.273 pm/V. The run bounds its own numerical error at 1.55 pm/V in an entry of d.", "The remaining notes are on the crystal's structure and ground state.", "The crystal's relaxation moved far from the starting structure."]}, "run_times": {"this_property": ["r²SCAN DFPT Raman tensors and χ⁽²⁾ with their ground state (8 atoms, 4×4×4 k-mesh, 384-point k-mesh for the density and further k-points of its own for the field's response): 23 min on 16 vCPUs (AMD EPYC)."]}}